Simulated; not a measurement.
{"formula": "SrCo3(CO3)4", "space_group": "R3", "property": "a calculation that gave no result", "of": {"calculation": "magnetocrystalline anisotropy", "settings": {"functional": "r2SCAN", "self-consistent": false}}, "method": {"name": "magnetocrystalline anisotropy, for the crystal as relaxed in r²SCAN+U (U = 2.3 eV on Co)", "program": "dft"}, "notes": ["The remaining notes are on the crystal's structure and ground state.", "In our tests on oxides, the gap in r²SCAN with a U missed measured ones by 0.5 eV on average, and was about as often too wide as too narrow.", "r²SCAN+U can choose the wrong magnetic order, or give one to a crystal that really has none.", "With a U, an order of the d orbitals can distort a crystal far more than it really does."], "caution": "The crystal's structure or ground state is in some doubt; see the notes after the results.", "structure": {"cell": {"a": 9.615, "c": 7.966}, "sites": [["Sr", "3a", 0, 0, 0], ["Co", "9b", 0.0016, 0.5451, 0.0021], ["C", "3a", 0, 0, 0.5004], ["C", "9b", 0.0005, 0.4533, 0.502], ["O", "9b", 0.0017, 0.589, 0.5048], ["O", "9b", 0.0098, 0.21, 0.1881], ["O", "9b", 0.1329, 0.4552, 0.4801], ["O", "9b", 0.1359, 0.1321, 0.5001]], "relaxed_in": "r²SCAN+U (U = 2.3 eV on Co)", "starting_structure": "a calculated one from the Alexandria database"}, "ground_state": {"method": "r²SCAN+U", "program": "dft", "energy_above_hull_meV_per_atom": 34, "magnetic_order": "ferrimagnetic", "kind_of_order_is_decided_in_this_method": false}, "notes_on_the_results": {"notes": ["The anisotropy is not settled, since the spins' response to spin–orbit coupling comes out unstable. An unstable response may be the method's fault, or the calculated collinear order may be no minimum.", "The remaining notes are on the crystal's structure and ground state.", "The crystal's structure is within 0.1 Å of space group R32.", "The crystal's relaxation began in space group R32 with 20 atoms in the primitive cell, and didn't keep that symmetry.", "The magnetic order is undecided, since the lowest states are too close to rank with confidence.", "The gap depends on the order: in r²SCAN+U and on the same k-points, another state, with opposed spins and no net moment, has a gap that is 0.12 eV wider."]}, "run_times": {"this_calculation": ["r²SCAN single point with force-theorem magnetic anisotropy, stopped by an error, 3 runs (20 atoms, 48 k-points, spin-polarised): 2.4 to 3.5 min each on 16 vCPUs (AMD EPYC), summing to 8.8 min."]}}